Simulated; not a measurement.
{"material": "amorphous SiO₂/largely crystalline HfO₂ with an oxide layer of 75% Zr and 25% Sr", "family": "dipole layers between amorphous silica and largely crystalline hafnia", "design": {"dopant": "Sr", "codopant": "Zr", "share": 75}, "added_cations_1e14_per_cm2": {"Sr": 1.81, "Zr": 5.44}, "method": "Learned potentials made this structure. NEP89 quenched the two films, and PET-MAD relaxed them, and then, with every mass set to 25 u, melted the middle of the stack at 5000 K, held it at 3200 K for 4.5 ps, cooled it to 1400 K in 9 ps and then to 100 K, and relaxed it. r²SCAN at 500 eV (PAW, Γ point, dipole correction) then relaxed it for up to 12 steps, towards 0.12 eV/Å. Atoms tagged 0 stayed where the potentials put them, and those tagged 2 moved as one body. The undoped stacks' and crystalline oxides' values were calculated beforehand in the DFT code, with the same PAW files. A threshold shift is the vacuum step of a blank, which is the same stack with a layer of HfO₂, less this stack's.", "check_against_measurements": "This method missed its check: for six elements, differences between mean shifts were 0.32 V off, where 0.25 was allowed and predicting no change gives 0.44. That supports a large change's direction, and not its size. The other quantities are unchecked. Measured with Sr alone, in other stacks: the most negative of five caps of unknown dose (Kirsch et al., Applied Physics Letters, 2008), whose shifts were 0.25 to 0.6 V in size (Sivasubramani et al., VLSI Symposium 2007). No measured shift was compared for Zr.", "limits": "There is no silicon channel, gate metal or fixed charge, and the layer was put at the interface by hand. The potentials have no explicit long-range electrostatics. PET-MAD's energies favour large dipoles more than r²SCAN's do, so it probably exaggerates differences between layers. The slab's free faces can set its gap. The melt's height is fixed by an assumed volume for each oxide, which the added thickness mostly repeats.", "note": "This is one small glass. Its step scatters from glass to glass by 0.6 to 1.2 V, depending on the layer, so only the mean of many is a prediction. A state's shares are as the DFT code divides it among the atoms, and another division would give other shares.", "zero_of_the_shifts": "The blank only adds HfO₂ to HfO₂, which should shift nothing, yet its vacuum step lies 0.26 ± 0.05 V from that of the stack with no layer, for an unknown cause. So the zero of these shifts is unsure by about that much, and those from the blank were mostly more negative than the measured ones.", "threshold_shift_of_all_cells_V": {"mean": -0.429, "standard_error": 0.064, "cells": 127, "mean_from_the_stack_with_no_layer": -0.161}, "r2SCAN": {"vacuum_step_hafnia_less_silica_eV": -1.02, "slab_gap_eV": 4.063, "highest_filled_state_shares": {"O": 0.95, "Si": 0.0, "Hf": 0.02, "Zr": 0.02, "Sr": 0.01}, "lowest_empty_state_shares": {"O": 0.38, "Si": 0.0, "Hf": 0.28, "Zr": 0.33, "Sr": 0.0}, "threshold_shift_V": -0.908, "largest_force_left_eV_per_angstrom": 0.063, "dopants": {"Sr": {"effective_coordination_number": 5.29, "oxygen_bond_angstrom": 2.561, "share_of_its_oxygens_on_Si": 0.33, "share_of_its_oxygens_on_Hf": 0.5}, "Zr": {"effective_coordination_number": 5.13, "oxygen_bond_angstrom": 2.067, "share_of_its_oxygens_on_Si": 0.19, "share_of_its_oxygens_on_Hf": 0.67}}, "Si_O_Si_bridges": 45, "oxygens_on_one_Si": 6, "O_O_bonds": 0}, "structure_from_the_learned_potentials": {"cell_angstrom": [10.5, 10.5, 29.0], "elements": "O O O O Si O O Si Si Si O O Si O O O O Si Si O O O O O Si Si O Si O O O O O Si Si Si O Si Si Si Si O O O O O O Si O O O O O O O O O O Si Si Si O O Si O O Si O O O Si O O O O O Hf O O Hf O O O O Hf O O O O O O O Hf O Hf O Hf O O Hf O O Hf Hf Hf Hf O Hf Hf O O Hf O O Hf O O O O O O Hf Hf O Hf O O O O O Hf Hf Hf O O Hf O Hf O O Hf O O O Zr O O O Zr Zr O O Zr O Sr O O Zr Sr O O O O O O Zr", "tags": "1011010000011000100100010110010101111111100011011001010111101110100100012111122221221221111122111222111211122112121221212111211212122222122112221111111111111111111111", "positions_angstrom": [[1.922, 6.329, 10.524], [8.428, 9.501, 7.332], [1.268, 2.592, 9.496], [3.443, 2.548, 18.106], [6.46, 1.243, 5.855], [8.496, 7.154, 11.801], [7.334, 5.438, 5.572], [0.918, 10.482, 6.369], [5.293, 10.36, 8.1], [8.407, 6.592, 6.03], [3.147, 2.494, 5.938], [8.514, 4.515, 12.33], [7.128, 7.246, 10.777], [2.041, 4.934, 5.908], [6.105, 4.55, 7.822], [6.341, 0.931, 7.448], [5.301, 0.067, 9.678], [0.314, 2.493, 8.182], [7.405, 8.448, 8.027], [1.803, 9.893, 10.168], [0.814, 1.424, 7.092], [8.409, 8.034, 5.2], [5.873, 8.886, 7.639], [4.623, 5.18, 10.047], [0.693, 5.272, 6.776], [4.561, 0.61, 13.012], [5.353, 1.418, 11.842], [3.574, 0.929, 5.983], [9.287, 2.164, 8.575], [5.322, 2.713, 9.538], [3.861, 0.274, 7.459], [3.379, 10.135, 12.374], [2.281, 0.068, 5.471], [0.552, 9.472, 9.201], [1.894, 5.607, 11.992], [8.763, 5.596, 11.158], [8.296, 4.287, 16.565], [0.676, 6.487, 9.526], [9.06, 1.362, 9.967], [7.138, 4.331, 13.277], [1.886, 10.327, 11.763], [7.872, 6.982, 7.523], [10.147, 10.115, 5.421], [5.003, 0.852, 5.185], [5.662, 10.191, 13.773], [0.054, 7.974, 9.562], [0.218, 3.897, 7.441], [5.884, 1.434, 10.355], [1.362, 4.041, 11.792], [9.927, 5.966, 6.005], [1.153, 6.205, 8.004], [7.466, 5.75, 10.173], [7.592, 0.254, 5.195], [0.674, 9.64, 12.585], [3.555, 4.084, 7.949], [7.513, 1.317, 10.356], [3.492, 5.637, 12.402], [5.854, 4.469, 12.282], [0.937, 2.652, 11.09], [6.264, 4.364, 6.19], [4.909, 5.59, 11.587], [9.82, 10.447, 9.683], [10.055, 5.47, 10.199], [4.898, 4.13, 8.862], [9.836, 2.192, 11.183], [6.743, 2.852, 5.74], [3.355, 4.049, 6.323], [9.434, 6.876, 15.226], [0.94, 9.397, 7.573], [4.732, 4.597, 5.635], [8.635, 9.6, 5.722], [7.352, 8.4, 9.671], [4.583, 9.516, 21.999], [5.854, 0.91, 16.23], [0.657, 9.205, 17.94], [5.747, 6.102, 17.912], [9.778, 0.602, 17.7], [7.352, 0.77, 23.759], [2.054, 9.515, 21.793], [0.812, 2.517, 23.381], [7.351, 7.772, 23.771], [8.377, 6.308, 18.122], [7.351, 4.265, 23.765], [4.908, 4.271, 23.808], [4.764, 0.691, 17.927], [4.908, 7.765, 23.81], [4.587, 2.519, 21.994], [0.696, 7.756, 20.035], [8.425, 0.711, 20.186], [8.507, 4.365, 20.03], [3.228, 4.267, 20.137], [0.778, 0.93, 19.183], [6.057, 2.517, 23.388], [9.83, 9.516, 22.002], [4.678, 4.294, 18.304], [3.24, 9.689, 18.309], [7.313, 2.402, 19.712], [4.91, 0.769, 23.81], [7.303, 6.025, 21.81], [6.055, 9.516, 23.391], [5.908, 7.791, 19.91], [3.186, 7.695, 19.962], [7.028, 9.948, 15.176], [0.806, 6.017, 23.384], [2.104, 2.466, 19.666], [1.846, 9.597, 19.715], [3.131, 0.762, 20.236], [3.469, 7.767, 22.279], [6.051, 6.018, 23.391], [0.405, 6.12, 18.021], [8.343, 1.03, 15.994], [8.716, 7.769, 22.292], [5.969, 4.345, 19.866], [7.301, 9.518, 21.806], [6.968, 6.122, 19.692], [4.586, 6.019, 21.991], [10.164, 4.271, 23.812], [5.004, 3.773, 16.204], [2.105, 7.77, 23.757], [5.72, 9.381, 18.014], [9.832, 6.02, 21.998], [1.874, 5.936, 19.6], [7.068, 9.536, 19.644], [3.287, 0.668, 16.306], [3.472, 4.268, 22.276], [5.953, 0.788, 19.687], [3.196, 5.801, 18.094], [2.058, 2.52, 21.793], [6.982, 5.528, 14.335], [2.105, 4.264, 23.75], [4.398, 7.75, 18.227], [3.474, 0.767, 22.276], [8.72, 4.269, 22.291], [10.165, 0.768, 23.811], [9.834, 2.521, 21.998], [0.81, 9.515, 23.383], [8.921, 2.419, 18.264], [8.722, 0.768, 22.288], [2.105, 0.765, 23.747], [8.458, 7.799, 20.183], [9.792, 7.796, 18.632], [2.056, 6.024, 21.797], [10.163, 7.765, 23.815], [7.307, 2.523, 21.804], [3.42, 2.611, 15.604], [6.152, 2.65, 18.061], [1.905, 3.724, 15.475], [3.881, 1.794, 13.862], [7.04, 2.678, 16.141], [7.702, 6.36, 15.963], [1.652, 1.46, 11.906], [0.778, 4.007, 19.318], [9.523, 4.445, 18.283], [5.688, 7.068, 11.513], [9.976, 1.167, 14.036], [8.572, 9.471, 18.136], [0.955, 6.408, 13.033], [2.072, 9.595, 16.411], [1.786, 6.115, 15.724], [6.847, 8.145, 15.856], [8.736, 9.533, 14.091], [7.28, 2.936, 14.088], [1.078, 8.512, 15.028], [0.51, 0.631, 16.181], [3.323, 7.95, 16.51], [10.189, 8.111, 13.724]]}, "structure_after_r2SCAN": {"cell_angstrom": [10.5, 10.5, 29.0], "elements": "O O O O Si O O Si Si Si O O Si O O O O Si Si O O O O O Si Si O Si O O O O O Si Si Si O Si Si Si Si O O O O O O Si O O O O O O O O O O Si Si Si O O Si O O Si O O O Si O O O O O Hf O O Hf O O O O Hf O O O O O O O Hf O Hf O Hf O O Hf O O Hf Hf Hf Hf O Hf Hf O O Hf O O Hf O O O O O O Hf Hf O Hf O O O O O Hf Hf Hf O O Hf O Hf O O Hf O O O Zr O O O Zr Zr O O Zr O Sr O O Zr Sr O O O O O O Zr", "tags": "1011010000011000100100010110010101111111100011011001010111101110100100012111122221221221111122111222111211122112121221212111211212122222122112221111111111111111111111", "positions_angstrom": [[1.989, 6.286, 10.492], [8.428, 9.501, 7.332], [1.31, 2.561, 9.455], [3.779, 2.467, 17.867], [6.46, 1.243, 5.855], [8.56, 7.073, 11.737], [7.334, 5.438, 5.572], [0.918, 10.482, 6.369], [5.293, 10.36, 8.1], [8.407, 6.592, 6.03], [3.147, 2.494, 5.938], [8.576, 4.395, 12.146], [7.182, 7.21, 10.752], [2.041, 4.934, 5.908], [6.105, 4.55, 7.822], [6.341, 0.931, 7.448], [5.324, 0.074, 9.672], [0.314, 2.493, 8.182], [7.405, 8.448, 8.027], [1.894, 9.861, 10.086], [0.814, 1.424, 7.092], [8.409, 8.034, 5.2], [5.873, 8.886, 7.639], [4.633, 5.184, 10.038], [0.693, 5.272, 6.776], [4.681, 0.516, 12.929], [5.441, 1.427, 11.822], [3.574, 0.929, 5.983], [9.287, 2.164, 8.575], [5.339, 2.714, 9.525], [3.861, 0.274, 7.459], [3.524, 10.037, 12.25], [2.281, 0.068, 5.471], [0.594, 9.451, 9.195], [1.975, 5.53, 11.936], [8.801, 5.539, 11.049], [8.566, 4.157, 16.333], [0.723, 6.475, 9.525], [9.103, 1.335, 9.957], [7.245, 4.215, 13.134], [2.018, 10.252, 11.684], [7.872, 6.982, 7.523], [10.147, 10.115, 5.421], [5.003, 0.852, 5.185], [5.808, 10.091, 13.638], [0.107, 7.961, 9.596], [0.218, 3.897, 7.441], [5.931, 1.44, 10.327], [1.474, 3.965, 11.738], [9.927, 5.966, 6.005], [1.153, 6.205, 8.004], [7.5, 5.736, 10.079], [7.592, 0.254, 5.195], [0.819, 9.564, 12.507], [3.555, 4.084, 7.949], [7.556, 1.299, 10.328], [3.557, 5.595, 12.403], [5.911, 4.398, 12.209], [1.029, 2.579, 11.051], [6.264, 4.364, 6.19], [4.974, 5.554, 11.576], [9.863, 10.424, 9.667], [10.114, 5.425, 10.13], [4.898, 4.13, 8.862], [9.93, 2.118, 11.172], [6.743, 2.852, 5.74], [3.355, 4.049, 6.323], [9.568, 6.885, 15.207], [0.94, 9.397, 7.573], [4.732, 4.597, 5.635], [8.635, 9.6, 5.722], [7.375, 8.393, 9.67], [4.967, 9.4, 21.717], [6.082, 0.836, 16.056], [0.99, 9.113, 17.695], [6.163, 5.982, 17.596], [10.093, 0.474, 17.445], [7.736, 0.653, 23.476], [2.438, 9.398, 21.51], [1.196, 2.4, 23.099], [7.736, 7.656, 23.488], [8.749, 6.164, 17.889], [7.736, 4.148, 23.483], [5.293, 4.154, 23.525], [5.044, 0.567, 17.792], [5.292, 7.648, 23.528], [4.972, 2.402, 21.712], [1.057, 7.635, 19.747], [8.822, 0.583, 19.891], [8.886, 4.242, 19.75], [3.592, 4.162, 19.862], [1.146, 0.816, 18.925], [6.441, 2.4, 23.105], [10.214, 9.399, 21.72], [5.035, 4.195, 18.076], [3.582, 9.504, 18.07], [7.717, 2.294, 19.441], [5.294, 0.652, 23.528], [7.687, 5.908, 21.527], [6.44, 9.4, 23.108], [6.279, 7.662, 19.618], [3.564, 7.567, 19.712], [7.191, 9.825, 15.032], [1.191, 5.9, 23.101], [2.428, 2.361, 19.408], [2.185, 9.478, 19.455], [3.537, 0.654, 19.922], [3.853, 7.65, 21.996], [6.436, 5.901, 23.108], [0.792, 6.008, 17.739], [8.59, 0.91, 15.824], [9.1, 7.652, 22.01], [6.321, 4.274, 19.636], [7.686, 9.402, 21.523], [7.353, 6.001, 19.442], [4.97, 5.902, 21.708], [10.548, 4.154, 23.53], [5.271, 3.692, 15.992], [2.489, 7.653, 23.474], [6.065, 9.297, 17.775], [10.216, 5.904, 21.715], [2.242, 5.828, 19.328], [7.437, 9.414, 19.372], [3.555, 0.562, 16.184], [3.856, 4.151, 21.993], [6.349, 0.679, 19.451], [3.59, 5.728, 17.835], [2.443, 2.403, 21.51], [7.185, 5.42, 14.184], [2.489, 4.147, 23.468], [4.758, 7.642, 17.95], [3.858, 0.65, 21.994], [9.104, 4.152, 22.008], [10.549, 0.652, 23.528], [10.219, 2.404, 21.716], [1.194, 9.398, 23.1], [9.31, 2.31, 18.013], [9.106, 0.651, 22.005], [2.489, 0.648, 23.464], [8.84, 7.688, 19.905], [10.154, 7.664, 18.331], [2.44, 5.907, 21.515], [10.547, 7.648, 23.532], [7.691, 2.406, 21.522], [3.634, 2.521, 15.534], [6.489, 2.575, 17.86], [2.108, 3.634, 15.488], [3.934, 1.645, 13.787], [7.298, 2.56, 15.929], [7.81, 6.242, 15.856], [1.775, 1.387, 11.829], [1.138, 3.905, 19.059], [9.893, 4.33, 17.97], [5.759, 7.021, 11.518], [10.159, 1.033, 13.84], [8.902, 9.321, 17.843], [1.01, 6.284, 12.972], [2.392, 9.467, 16.173], [2.208, 6.024, 15.476], [6.946, 8.008, 15.637], [8.882, 9.433, 13.947], [7.41, 2.798, 13.885], [1.329, 8.352, 14.875], [0.799, 0.505, 15.919], [3.702, 7.864, 16.218], [10.332, 7.989, 13.68]]}, "run_times": ["melt and quench of 2 cells with the learned potential PET-MAD, 64 runs (166 atoms): 2,000 to 5,212 s each on 4 vCPUs (AMD EPYC, Intel Xeon).", "r²SCAN relaxation, 128 runs (166 atoms): 101 to 847 s each on 16 vCPUs (AMD EPYC, Intel Xeon).", "HSE06 single point, 4 runs (166 atoms): 490 to 643 s each on 16 vCPUs (AMD EPYC)."]}